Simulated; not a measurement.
{"material": "amorphous Hf₁O₁.₇₁N₀.₁₉ on 4H-SiC", "family": "amorphous insulators on GaN and silicon carbide", "design": {"channel": "4H-SiC", "host": "Hf", "guest": null, "share": 0.2, "nitrogen": 0.1}, "what": "one periodic stack of amorphous Hf₁O₁.₇₁N₀.₁₉ and 4H-SiC(0001), with two interfaces", "formula": "Hf33C120H24N8O66Si120", "method": "Quenched from the melt with the learned potential PET-MAD, and partly relaxed in r²SCAN with the channel's inner planes held. The barriers use this stack's line-up, HSE06 edges for the channel, and dielectric-dependent PBE0 edges for the vibrating glass. The channel is two mirrored halves, whose backs are capped with hydrogen and face each other across a gap.", "check_against_measurements": {"summary": "Barriers for holes were compared with 18 photoemission values from three groups, mostly of simple oxides on GaN. A change of insulator within one group's values was 0.63 eV off, against 1.03 eV for predicting no change, but among the metal oxides alone it was hardly better than predicting no change. Barriers for electrons failed the same check (1.6 eV off, no better than no change), and oxynitrides, the interface's own dipole and the other properties are unchecked.", "properties": {"barrier for holes": {"bar": "missed, with an error in a change of 0.63 eV, where 0.5 was allowed and predicting no change gives 1.03", "least_change_taken_as_resolved": "0.65 eV"}}, "failed": {"barrier for electrons": "an error in a change of 1.63 eV, against a bar of 0.50 and 1.60 for predicting no change"}}, "known_limit": "Against 12 measured cases on GaN and SiC, ten of this method's conduction edges were within about 0.8 eV, as often high as low. MgO's was about 3 eV too low, and that of an oxide of Al and Ti 1.5 eV too high. So a change in the barrier for electrons between insulators was no better than predicting none.", "caveats": ["By our own rule, a cell is partly crystallised if its cations' strongest Bragg peak is over half a perfect crystal's. Glassy ones have 0.15 to 0.4 of it, and some lie between.", "The hybrid's gaps of these glasses can miss those of real films by about 2 eV either way. Silica's is 9.9 eV against a measured 8.9 (Afanas'ev and Stesmans, 2000), and MgO's barriers on GaN are 2.3 eV for holes and 0.1 for electrons, against a measured 1.2 and 2.8 (Supardan and colleagues, 2019)."], "against_photoemission": "This very pair wasn't compared. In the check's HfO₂ on 4H-SiC, the insulator's conduction edge over the channel's valence edge is 0.23 eV above one group's measured value, and the barrier for holes is 0.57 eV above one group's measured value. Nitrogen moves the valence edge, and this design may miss by another amount.", "quench_ps": 13.8, "partly_crystallised": false, "strongest_bragg_peak_of_the_cations": 0.237, "barriers_ev": {"electrons": 0.674, "holes": 1.487}, "r2scan_gap_at_one_k_point_ev": 2.758, "largest_force_left_ev_angstrom": 0.104, "structure_from_learned_potential": {"lattice_angstrom": [[9.228, 5.328, 0.0], [-9.228, 5.328, 0.0], [0.0, 0.0, 43.582]], "sites_fractional": [["Si", 0.996, 0.4999, 0.6293], ["Si", 0.1621, 0.8307, 0.6293], ["Si", 0.995, 0.9978, 0.6282], ["Si", 0.1586, 0.3322, 0.6308], ["Si", 0.3292, 0.6636, 0.6302], ["Si", 0.3293, 0.1664, 0.6285], ["Si", 0.4962, 0.4998, 0.6297], ["Si", 0.6622, 0.8315, 0.6279], ["Si", 0.4987, 0.9983, 0.6296], ["Si", 0.6616, 0.3312, 0.6296], ["Si", 0.8302, 0.6656, 0.6278], ["Si", 0.8307, 0.1664, 0.6285], ["C", 0.1646, 0.6654, 0.6147], ["C", 0.3312, 0.9993, 0.6157], ["C", 0.1627, 0.1667, 0.6148], ["C", 0.3291, 0.497, 0.6154], ["C", 0.4955, 0.8307, 0.6147], ["C", 0.4965, 0.3337, 0.6149], ["C", 0.6627, 0.6648, 0.6146], ["C", 0.829, 0.9988, 0.6142], ["C", 0.664, 0.166, 0.6147], ["C", 0.8286, 0.4982, 0.6146], ["C", 0.9965, 0.832, 0.614], ["C", 0.996, 0.3328, 0.6146], ["Si", 0.1665, 0.6664, 0.5714], ["Si", 0.333, 0.9998, 0.5716], ["Si", 0.1661, 0.1671, 0.5713], ["Si", 0.3323, 0.4991, 0.5717], ["Si", 0.4988, 0.8328, 0.5713], ["Si", 0.4993, 0.3337, 0.5713], ["Si", 0.6657, 0.6661, 0.571], ["Si", 0.8326, 0.9999, 0.5709], ["Si", 0.6663, 0.1668, 0.5713], ["Si", 0.8325, 0.4995, 0.5712], ["Si", 0.9996, 0.833, 0.5709], ["Si", 0.9996, 0.3333, 0.5713], ["C", 0.1667, 0.5, 0.5567], ["C", 0.3333, 0.8333, 0.5567], ["C", 0.1667, 1.0, 0.5567], ["C", 0.3333, 0.3333, 0.5567], ["C", 0.5, 0.6667, 0.5567], ["C", 0.5, 0.1667, 0.5567], ["C", 0.6667, 0.5, 0.5567], ["C", 0.8333, 0.8333, 0.5567], ["C", 0.6667, 1.0, 0.5567], ["C", 0.8333, 0.3333, 0.5567], ["C", 0.0, 0.6667, 0.5567], ["C", 0.0, 0.1667, 0.5567], ["Si", 0.1667, 0.5, 0.5133], ["Si", 0.3333, 0.8333, 0.5133], ["Si", 0.1667, 1.0, 0.5133], ["Si", 0.3333, 0.3333, 0.5133], ["Si", 0.5, 0.6667, 0.5133], ["Si", 0.5, 0.1667, 0.5133], ["Si", 0.6667, 0.5, 0.5133], ["Si", 0.8333, 0.8333, 0.5133], ["Si", 0.6667, 1.0, 0.5133], ["Si", 0.8333, 0.3333, 0.5133], ["Si", 0.0, 0.6667, 0.5133], ["Si", 0.0, 0.1667, 0.5133], ["C", 0.1667, 0.6667, 0.4988], ["C", 0.3333, 0.0, 0.4988], ["C", 0.1667, 0.1667, 0.4988], ["C", 0.3333, 0.5, 0.4988], ["C", 0.5, 0.8333, 0.4988], ["C", 0.5, 0.3333, 0.4988], ["C", 0.6667, 0.6667, 0.4988], ["C", 0.8333, 0.0, 0.4988], ["C", 0.6667, 0.1667, 0.4988], ["C", 0.8333, 0.5, 0.4988], ["C", 0.0, 0.8333, 0.4988], ["C", 0.0, 0.3333, 0.4988], ["Si", 0.1667, 0.6667, 0.4555], ["Si", 0.3333, 0.0, 0.4555], ["Si", 0.1667, 0.1667, 0.4555], ["Si", 0.3333, 0.5, 0.4555], ["Si", 0.5, 0.8333, 0.4555], ["Si", 0.5, 0.3333, 0.4555], ["Si", 0.6667, 0.6667, 0.4555], ["Si", 0.8333, 0.0, 0.4555], ["Si", 0.6667, 0.1667, 0.4555], ["Si", 0.8333, 0.5, 0.4555], ["Si", 0.0, 0.8333, 0.4555], ["Si", 0.0, 0.3333, 0.4555], ["C", 1.0, 0.5, 0.4412], ["C", 0.1667, 0.8333, 0.4412], ["C", 0.0, 0.0, 0.4412], ["C", 0.1667, 0.3333, 0.4412], ["C", 0.3333, 0.6667, 0.4412], ["C", 0.3333, 0.1667, 0.4412], ["C", 0.5, 0.5, 0.4412], ["C", 0.6667, 0.8333, 0.4412], ["C", 0.5, 1.0, 0.4412], ["C", 0.6667, 0.3333, 0.4412], ["C", 0.8333, 0.6667, 0.4412], ["C", 0.8333, 0.1667, 0.4412], ["Si", 1.0, 0.5, 0.3977], ["Si", 0.1667, 0.8333, 0.3977], ["Si", 0.0, 0.0, 0.3977], ["Si", 0.1667, 0.3333, 0.3977], ["Si", 0.3333, 0.6667, 0.3977], ["Si", 0.3333, 0.1667, 0.3977], ["Si", 0.5, 0.5, 0.3977], ["Si", 0.6667, 0.8333, 0.3977], ["Si", 0.5, 1.0, 0.3977], ["Si", 0.6667, 0.3333, 0.3977], ["Si", 0.8333, 0.6667, 0.3977], ["Si", 0.8333, 0.1667, 0.3977], ["C", 0.1667, 0.6667, 0.3832], ["C", 0.3333, 0.0, 0.3832], ["C", 0.1667, 0.1667, 0.3832], ["C", 0.3333, 0.5, 0.3832], ["C", 0.5, 0.8333, 0.3832], ["C", 0.5, 0.3333, 0.3832], ["C", 0.6667, 0.6667, 0.3832], ["C", 0.8333, 0.0, 0.3832], ["C", 0.6667, 0.1667, 0.3832], ["C", 0.8333, 0.5, 0.3832], ["C", 0.0, 0.8333, 0.3832], ["C", 0.0, 0.3333, 0.3832], ["H", 0.1667, 0.6667, 0.3587], ["H", 0.3333, 0.0, 0.3587], ["H", 0.1667, 0.1667, 0.3587], ["H", 0.3333, 0.5, 0.3587], ["H", 0.5, 0.8333, 0.3587], ["H", 0.5, 0.3333, 0.3587], ["H", 0.6667, 0.6667, 0.3587], ["H", 0.8333, 0.0, 0.3587], ["H", 0.6667, 0.1667, 0.3587], ["H", 0.8333, 0.5, 0.3587], ["H", 0.0, 0.8333, 0.3587], ["H", 0.0, 0.3333, 0.3587], ["Si", 0.0005, 0.5017, 0.0013], ["Si", 0.1696, 0.8348, 0.0016], ["Si", 0.0021, 0.0008, 0.0006], ["Si", 0.1692, 0.334, 0.0004], ["Si", 0.3356, 0.673, 0.9982], ["Si", 0.3344, 0.1686, 0.9997], ["Si", 0.5044, 0.5015, 0.9977], ["Si", 0.6685, 0.8355, 0.9996], ["Si", 0.5022, 0.0036, 0.0009], ["Si", 0.6688, 0.3369, 0.0003], ["Si", 0.8341, 0.6669, 0.9996], ["Si", 0.8357, 0.1661, 0.0006], ["C", 0.1691, 0.6685, 0.0148], ["C", 0.3351, 0.0027, 0.0146], ["C", 0.168, 0.1677, 0.0145], ["C", 0.3368, 0.5038, 0.0128], ["C", 0.5018, 0.8363, 0.014], ["C", 0.5013, 0.3351, 0.0139], ["C", 0.6681, 0.6676, 0.0137], ["C", 0.8352, 0.9992, 0.0148], ["C", 0.6687, 0.1698, 0.0145], ["C", 0.8338, 0.5019, 0.0147], ["C", 0.001, 0.8334, 0.0141], ["C", 0.0028, 0.3347, 0.0147], ["Si", 0.1676, 0.6669, 0.058], ["Si", 0.3338, 0.0007, 0.058], ["Si", 0.1668, 0.1669, 0.0579], ["Si", 0.3342, 0.501, 0.057], ["Si", 0.5001, 0.8335, 0.0576], ["Si", 0.5001, 0.334, 0.0575], ["Si", 0.6666, 0.6665, 0.0573], ["Si", 0.8334, 0.9995, 0.0579], ["Si", 0.6669, 0.1674, 0.0578], ["Si", 0.8331, 0.5003, 0.058], ["Si", 0.9997, 0.8331, 0.0578], ["Si", 0.0008, 0.3336, 0.0579], ["C", 0.1667, 0.5, 0.0721], ["C", 0.3333, 0.8333, 0.0721], ["C", 0.1667, 1.0, 0.0721], ["C", 0.3333, 0.3333, 0.0721], ["C", 0.5, 0.6667, 0.0721], ["C", 0.5, 0.1667, 0.0721], ["C", 0.6667, 0.5, 0.0721], ["C", 0.8333, 0.8333, 0.0721], ["C", 0.6667, 1.0, 0.0721], ["C", 0.8333, 0.3333, 0.0721], ["C", 0.0, 0.6667, 0.0721], ["C", 0.0, 0.1667, 0.0721], ["Si", 0.1667, 0.5, 0.1155], ["Si", 0.3333, 0.8333, 0.1155], ["Si", 0.1667, 1.0, 0.1155], ["Si", 0.3333, 0.3333, 0.1155], ["Si", 0.5, 0.6667, 0.1155], ["Si", 0.5, 0.1667, 0.1155], ["Si", 0.6667, 0.5, 0.1155], ["Si", 0.8333, 0.8333, 0.1155], ["Si", 0.6667, 1.0, 0.1155], ["Si", 0.8333, 0.3333, 0.1155], ["Si", 0.0, 0.6667, 0.1155], ["Si", 0.0, 0.1667, 0.1155], ["C", 0.1667, 0.6667, 0.13], ["C", 0.3333, 0.0, 0.13], ["C", 0.1667, 0.1667, 0.13], ["C", 0.3333, 0.5, 0.13], ["C", 0.5, 0.8333, 0.13], ["C", 0.5, 0.3333, 0.13], ["C", 0.6667, 0.6667, 0.13], ["C", 0.8333, 0.0, 0.13], ["C", 0.6667, 0.1667, 0.13], ["C", 0.8333, 0.5, 0.13], ["C", 0.0, 0.8333, 0.13], ["C", 0.0, 0.3333, 0.13], ["Si", 0.1667, 0.6667, 0.1733], ["Si", 0.3333, 0.0, 0.1733], ["Si", 0.1667, 0.1667, 0.1733], ["Si", 0.3333, 0.5, 0.1733], ["Si", 0.5, 0.8333, 0.1733], ["Si", 0.5, 0.3333, 0.1733], ["Si", 0.6667, 0.6667, 0.1733], ["Si", 0.8333, 0.0, 0.1733], ["Si", 0.6667, 0.1667, 0.1733], ["Si", 0.8333, 0.5, 0.1733], ["Si", 0.0, 0.8333, 0.1733], ["Si", 0.0, 0.3333, 0.1733], ["C", 1.0, 0.5, 0.1876], ["C", 0.1667, 0.8333, 0.1876], ["C", 0.0, 0.0, 0.1876], ["C", 0.1667, 0.3333, 0.1876], ["C", 0.3333, 0.6667, 0.1876], ["C", 0.3333, 0.1667, 0.1876], ["C", 0.5, 0.5, 0.1876], ["C", 0.6667, 0.8333, 0.1876], ["C", 0.5, 1.0, 0.1876], ["C", 0.6667, 0.3333, 0.1876], ["C", 0.8333, 0.6667, 0.1876], ["C", 0.8333, 0.1667, 0.1876], ["Si", 1.0, 0.5, 0.2311], ["Si", 0.1667, 0.8333, 0.2311], ["Si", 0.0, 0.0, 0.2311], ["Si", 0.1667, 0.3333, 0.2311], ["Si", 0.3333, 0.6667, 0.2311], ["Si", 0.3333, 0.1667, 0.2311], ["Si", 0.5, 0.5, 0.2311], ["Si", 0.6667, 0.8333, 0.2311], ["Si", 0.5, 1.0, 0.2311], ["Si", 0.6667, 0.3333, 0.2311], ["Si", 0.8333, 0.6667, 0.2311], ["Si", 0.8333, 0.1667, 0.2311], ["C", 0.1667, 0.6667, 0.2456], ["C", 0.3333, 0.0, 0.2456], ["C", 0.1667, 0.1667, 0.2456], ["C", 0.3333, 0.5, 0.2456], ["C", 0.5, 0.8333, 0.2456], ["C", 0.5, 0.3333, 0.2456], ["C", 0.6667, 0.6667, 0.2456], ["C", 0.8333, 0.0, 0.2456], ["C", 0.6667, 0.1667, 0.2456], ["C", 0.8333, 0.5, 0.2456], ["C", 0.0, 0.8333, 0.2456], ["C", 0.0, 0.3333, 0.2456], ["H", 0.1667, 0.6667, 0.2701], ["H", 0.3333, 0.0, 0.2701], ["H", 0.1667, 0.1667, 0.2701], ["H", 0.3333, 0.5, 0.2701], ["H", 0.5, 0.8333, 0.2701], ["H", 0.5, 0.3333, 0.2701], ["H", 0.6667, 0.6667, 0.2701], ["H", 0.8333, 0.0, 0.2701], ["H", 0.6667, 0.1667, 0.2701], ["H", 0.8333, 0.5, 0.2701], ["H", 0.0, 0.8333, 0.2701], ["H", 0.0, 0.3333, 0.2701], ["O", 0.183, 0.4828, 0.7834], ["O", 0.1751, 0.8405, 0.9634], ["O", 0.6755, 0.3423, 0.9619], ["O", 0.9145, 0.9225, 0.9085], ["Hf", 0.4951, 0.2974, 0.6986], ["Hf", 0.8074, 0.3818, 0.8137], ["O", 0.8396, 0.6644, 0.9612], ["Hf", 0.5924, 0.7979, 0.7574], ["Hf", 0.5032, 0.2071, 0.8681], ["O", 0.12, 0.3786, 0.8588], ["O", 0.9496, 0.7789, 0.8484], ["Hf", 0.2516, 0.9374, 0.751], ["O", 0.7593, 0.3489, 0.9055], ["O", 0.7593, 0.1859, 0.7218], ["O", 0.0009, 0.3109, 0.9161], ["O", 0.995, 0.0021, 0.6654], ["O", 0.6572, 0.6583, 0.9026], ["O", 0.9647, 0.0518, 0.8494], ["O", 0.9239, 0.4916, 0.7266], ["O", 0.6422, 0.3218, 0.6669], ["Hf", 0.2912, 0.581, 0.8708], ["N", 0.5131, 0.5003, 0.9576], ["O", 0.9126, 0.5642, 0.7852], ["Hf", 0.5945, 0.9606, 0.8765], ["O", 0.4499, 0.7096, 0.7929], ["O", 0.4477, 0.784, 0.9004], ["O", 0.7527, 0.8876, 0.7205], ["N", 0.3347, 0.6849, 0.9581], ["O", 0.7598, 0.0708, 0.9057], ["O", 0.2017, 0.2704, 0.8042], ["O", 0.4983, 0.6454, 0.7238], ["Hf", 0.6842, 0.1766, 0.937], ["O", 0.8696, 0.7211, 0.7247], ["O", 0.1353, 0.4432, 0.7278], ["Hf", 0.1485, 0.4993, 0.9372], ["N", 0.9833, 0.5005, 0.6683], ["O", 0.1643, 0.7429, 0.7274], ["O", 0.8045, 0.2129, 0.8464], ["O", 0.1608, 0.1936, 0.9037], ["O", 0.532, 0.9277, 0.7333], ["Hf", 0.6864, 0.6855, 0.697], ["Hf", 0.3106, 0.499, 0.6976], ["Hf", 0.9349, 0.37, 0.8787], ["O", 0.8274, 0.6691, 0.6662], ["N", 0.6812, 0.8776, 0.8477], ["Hf", 0.0004, 0.6716, 0.6946], ["O", 0.5071, 0.3394, 0.9053], ["O", 0.9473, 0.5139, 0.847], ["O", 0.6751, 0.3322, 0.7746], ["O", 0.8923, 0.269, 0.7896], ["O", 0.1456, 0.819, 0.6661], ["O", 0.6396, 0.3465, 0.8395], ["Hf", 0.0882, 0.5832, 0.7601], ["O", 0.3297, 0.4986, 0.9117], ["O", 0.0216, 0.1494, 0.7304], ["Hf", 0.3361, 0.3124, 0.9309], ["O", 0.4185, 0.0327, 0.7832], ["O", 0.0036, 0.5064, 0.9641], ["Hf", 0.6634, 0.9988, 0.6948], ["O", 0.3275, 0.3247, 0.7149], ["Hf", 0.9518, 0.3453, 0.6982], ["Hf", 0.5193, 0.6732, 0.9341], ["O", 0.5027, 0.5097, 0.6688], ["Hf", 0.0793, 0.7196, 0.8692], ["Hf", 0.1445, 0.147, 0.6935], ["Hf", 0.9523, 0.1126, 0.9296], ["Hf", 0.9478, 0.9268, 0.7489], ["O", 0.0924, 0.9197, 0.7755], ["O", 0.5407, 0.496, 0.7815], ["Hf", 0.1632, 0.2131, 0.853], ["O", 0.2718, 0.7367, 0.8461], ["N", 0.1835, 0.8736, 0.9038], ["Hf", 0.6068, 0.1342, 0.7569], ["O", 0.6597, 0.8264, 0.9622], ["O", 0.3171, 0.164, 0.8542], ["O", 0.9002, 0.654, 0.9045], ["O", 0.327, 0.1742, 0.6669], ["O", 0.5004, 0.0132, 0.9625], ["N", 0.1443, 0.3308, 0.6709], ["O", 0.3943, 0.5033, 0.8449], ["Hf", 0.811, 0.0554, 0.8195], ["O", 0.7538, 0.7594, 0.7712], ["Hf", 0.3731, 0.4894, 0.8007], ["Hf", 0.7058, 0.5051, 0.9252], ["O", 0.5156, 0.9957, 0.6669], ["Hf", 0.7303, 0.5502, 0.7612], ["Hf", 0.4068, 0.8683, 0.8095], ["O", 0.2306, 0.7693, 0.7827], ["Hf", 0.8162, 0.817, 0.8703], ["O", 0.0074, 0.9968, 0.9625], ["O", 0.1722, 0.3294, 0.9618], ["O", 0.331, 0.1737, 0.9622], ["O", 0.8286, 0.1634, 0.667], ["O", 0.5045, 0.0633, 0.906], ["O", 0.4542, 0.1388, 0.7286], ["Hf", 0.3384, 0.8705, 0.93], ["O", 0.1326, 0.9841, 0.7198], ["O", 0.3308, 0.6501, 0.6676], ["N", 0.1227, 0.5792, 0.8972], ["O", 0.6338, 0.9868, 0.7889], ["Hf", 0.0618, 0.2641, 0.7708], ["N", 0.8311, 0.1534, 0.9623], ["O", 0.6355, 0.4861, 0.7196], ["Hf", 0.0148, 0.8301, 0.9326], ["O", 0.4961, 0.023, 0.8459], ["O", 0.6639, 0.8298, 0.6662], ["O", 0.9295, 0.0498, 0.7843]]}, "structure_after_r2scan": {"lattice_angstrom": [[9.228, 5.328, 0.0], [-9.228, 5.328, 0.0], [0.0, 0.0, 43.582]], "sites_fractional": [["Si", 0.9972, 0.4999, 0.629], ["Si", 0.1635, 0.8302, 0.6288], ["Si", 0.997, 0.9978, 0.6281], ["Si", 0.1602, 0.3319, 0.6307], ["Si", 0.3309, 0.6635, 0.6298], ["Si", 0.3311, 0.1659, 0.6283], ["Si", 0.4982, 0.4998, 0.6294], ["Si", 0.6639, 0.8314, 0.6277], ["Si", 0.5005, 0.998, 0.6294], ["Si", 0.663, 0.331, 0.6291], ["Si", 0.8319, 0.6658, 0.6275], ["Si", 0.8319, 0.1662, 0.6281], ["C", 0.1662, 0.6654, 0.6145], ["C", 0.3327, 0.9989, 0.6156], ["C", 0.1644, 0.1665, 0.6147], ["C", 0.3307, 0.4969, 0.6153], ["C", 0.4971, 0.8305, 0.6146], ["C", 0.4977, 0.3333, 0.6147], ["C", 0.6644, 0.6651, 0.6145], ["C", 0.8306, 0.9987, 0.6142], ["C", 0.6652, 0.1659, 0.6145], ["C", 0.8298, 0.4983, 0.6144], ["C", 0.998, 0.8322, 0.6138], ["C", 0.9972, 0.3327, 0.6145], ["Si", 0.1668, 0.6662, 0.5714], ["Si", 0.3333, 0.9996, 0.5716], ["Si", 0.1664, 0.1672, 0.5713], ["Si", 0.3325, 0.4989, 0.5716], ["Si", 0.4991, 0.8326, 0.5713], ["Si", 0.4995, 0.3336, 0.5712], ["Si", 0.666, 0.6661, 0.5709], ["Si", 0.8328, 0.9999, 0.5709], ["Si", 0.6665, 0.1666, 0.5712], ["Si", 0.8327, 0.4994, 0.5711], ["Si", 0.9997, 0.833, 0.5709], ["Si", 0.9998, 0.3333, 0.5712], ["C", 0.1667, 0.5, 0.5567], ["C", 0.3333, 0.8333, 0.5567], ["C", 0.1667, 1.0, 0.5567], ["C", 0.3333, 0.3333, 0.5567], ["C", 0.5, 0.6667, 0.5567], ["C", 0.5, 0.1667, 0.5567], ["C", 0.6667, 0.5, 0.5567], ["C", 0.8333, 0.8333, 0.5567], ["C", 0.6667, 1.0, 0.5567], ["C", 0.8333, 0.3333, 0.5567], ["C", 0.0, 0.6667, 0.5567], ["C", 0.0, 0.1667, 0.5567], ["Si", 0.1667, 0.5, 0.5133], ["Si", 0.3333, 0.8333, 0.5133], ["Si", 0.1667, 1.0, 0.5133], ["Si", 0.3333, 0.3333, 0.5133], ["Si", 0.5, 0.6667, 0.5133], ["Si", 0.5, 0.1667, 0.5133], ["Si", 0.6667, 0.5, 0.5133], ["Si", 0.8333, 0.8333, 0.5133], ["Si", 0.6667, 1.0, 0.5133], ["Si", 0.8333, 0.3333, 0.5133], ["Si", 0.0, 0.6667, 0.5133], ["Si", 0.0, 0.1667, 0.5133], ["C", 0.1667, 0.6667, 0.4988], ["C", 0.3333, 0.0, 0.4988], ["C", 0.1667, 0.1667, 0.4988], ["C", 0.3333, 0.5, 0.4988], ["C", 0.5, 0.8333, 0.4988], ["C", 0.5, 0.3333, 0.4988], ["C", 0.6667, 0.6667, 0.4988], ["C", 0.8333, 0.0, 0.4988], ["C", 0.6667, 0.1667, 0.4988], ["C", 0.8333, 0.5, 0.4988], ["C", 0.0, 0.8333, 0.4988], ["C", 0.0, 0.3333, 0.4988], ["Si", 0.1667, 0.6667, 0.4555], ["Si", 0.3333, 0.0, 0.4555], ["Si", 0.1667, 0.1667, 0.4555], ["Si", 0.3333, 0.5, 0.4555], ["Si", 0.5, 0.8333, 0.4555], ["Si", 0.5, 0.3333, 0.4555], ["Si", 0.6667, 0.6667, 0.4555], ["Si", 0.8333, 0.0, 0.4555], ["Si", 0.6667, 0.1667, 0.4555], ["Si", 0.8333, 0.5, 0.4555], ["Si", 0.0, 0.8333, 0.4555], ["Si", 0.0, 0.3333, 0.4555], ["C", 1.0, 0.5, 0.4412], ["C", 0.1667, 0.8333, 0.4412], ["C", 0.0, 0.0, 0.4412], ["C", 0.1667, 0.3333, 0.4412], ["C", 0.3333, 0.6667, 0.4412], ["C", 0.3333, 0.1667, 0.4412], ["C", 0.5, 0.5, 0.4412], ["C", 0.6667, 0.8333, 0.4412], ["C", 0.5, 1.0, 0.4412], ["C", 0.6667, 0.3333, 0.4412], ["C", 0.8333, 0.6667, 0.4412], ["C", 0.8333, 0.1667, 0.4412], ["Si", 1.0, 0.5, 0.3977], ["Si", 0.1667, 0.8333, 0.3977], ["Si", 0.0, 0.0, 0.3977], ["Si", 0.1667, 0.3333, 0.3977], ["Si", 0.3333, 0.6667, 0.3977], ["Si", 0.3333, 0.1667, 0.3977], ["Si", 0.5, 0.5, 0.3977], ["Si", 0.6667, 0.8333, 0.3977], ["Si", 0.5, 1.0, 0.3977], ["Si", 0.6667, 0.3333, 0.3977], ["Si", 0.8333, 0.6667, 0.3977], ["Si", 0.8333, 0.1667, 0.3977], ["C", 0.1667, 0.6667, 0.3832], ["C", 0.3333, 0.0, 0.3832], ["C", 0.1667, 0.1667, 0.3832], ["C", 0.3333, 0.5, 0.3832], ["C", 0.5, 0.8333, 0.3832], ["C", 0.5, 0.3333, 0.3832], ["C", 0.6667, 0.6667, 0.3832], ["C", 0.8333, 0.0, 0.3832], ["C", 0.6667, 0.1667, 0.3832], ["C", 0.8333, 0.5, 0.3832], ["C", 0.0, 0.8333, 0.3832], ["C", 0.0, 0.3333, 0.3832], ["H", 0.1667, 0.6667, 0.3587], ["H", 0.3333, 0.0, 0.3587], ["H", 0.1667, 0.1667, 0.3587], ["H", 0.3333, 0.5, 0.3587], ["H", 0.5, 0.8333, 0.3587], ["H", 0.5, 0.3333, 0.3587], ["H", 0.6667, 0.6667, 0.3587], ["H", 0.8333, 0.0, 0.3587], ["H", 0.6667, 0.1667, 0.3587], ["H", 0.8333, 0.5, 0.3587], ["H", 0.0, 0.8333, 0.3587], ["H", 0.0, 0.3333, 0.3587], ["Si", 0.001, 0.5008, 0.0011], ["Si", 0.1695, 0.8338, 0.0014], ["Si", 0.0024, 0.0001, 0.0005], ["Si", 0.1692, 0.3327, 0.0002], ["Si", 0.3355, 0.6721, 0.998], ["Si", 0.3348, 0.1676, 0.9996], ["Si", 0.5045, 0.5005, 0.9976], ["Si", 0.6689, 0.8346, 0.9998], ["Si", 0.5022, 0.0025, 0.0009], ["Si", 0.6689, 0.3362, 0.0004], ["Si", 0.8345, 0.6662, 0.9997], ["Si", 0.8361, 0.1655, 0.0003], ["C", 0.1688, 0.6678, 0.0147], ["C", 0.3352, 0.0017, 0.0145], ["C", 0.1684, 0.1667, 0.0145], ["C", 0.3368, 0.5028, 0.0126], ["C", 0.5023, 0.8357, 0.014], ["C", 0.5016, 0.3341, 0.0138], ["C", 0.6686, 0.667, 0.0137], ["C", 0.8357, 0.9988, 0.0147], ["C", 0.6689, 0.1691, 0.0143], ["C", 0.8344, 0.5011, 0.0146], ["C", 0.0014, 0.8328, 0.014], ["C", 0.003, 0.334, 0.0145], ["Si", 0.1675, 0.6667, 0.0578], ["Si", 0.3337, 0.0005, 0.0579], ["Si", 0.1668, 0.1667, 0.0578], ["Si", 0.3342, 0.5008, 0.0569], ["Si", 0.5, 0.8334, 0.0575], ["Si", 0.5001, 0.3337, 0.0574], ["Si", 0.6667, 0.6663, 0.0573], ["Si", 0.8336, 0.9994, 0.0578], ["Si", 0.6669, 0.1671, 0.0578], ["Si", 0.8332, 0.5002, 0.0579], ["Si", 0.9997, 0.8329, 0.0577], ["Si", 0.0007, 0.3333, 0.0577], ["C", 0.1667, 0.5, 0.0721], ["C", 0.3333, 0.8333, 0.0721], ["C", 0.1667, 1.0, 0.0721], ["C", 0.3333, 0.3333, 0.0721], ["C", 0.5, 0.6667, 0.0721], ["C", 0.5, 0.1667, 0.0721], ["C", 0.6667, 0.5, 0.0721], ["C", 0.8333, 0.8333, 0.0721], ["C", 0.6667, 1.0, 0.0721], ["C", 0.8333, 0.3333, 0.0721], ["C", 0.0, 0.6667, 0.0721], ["C", 0.0, 0.1667, 0.0721], ["Si", 0.1667, 0.5, 0.1155], ["Si", 0.3333, 0.8333, 0.1155], ["Si", 0.1667, 1.0, 0.1155], ["Si", 0.3333, 0.3333, 0.1155], ["Si", 0.5, 0.6667, 0.1155], ["Si", 0.5, 0.1667, 0.1155], ["Si", 0.6667, 0.5, 0.1155], ["Si", 0.8333, 0.8333, 0.1155], ["Si", 0.6667, 1.0, 0.1155], ["Si", 0.8333, 0.3333, 0.1155], ["Si", 0.0, 0.6667, 0.1155], ["Si", 0.0, 0.1667, 0.1155], ["C", 0.1667, 0.6667, 0.13], ["C", 0.3333, 0.0, 0.13], ["C", 0.1667, 0.1667, 0.13], ["C", 0.3333, 0.5, 0.13], ["C", 0.5, 0.8333, 0.13], ["C", 0.5, 0.3333, 0.13], ["C", 0.6667, 0.6667, 0.13], ["C", 0.8333, 0.0, 0.13], ["C", 0.6667, 0.1667, 0.13], ["C", 0.8333, 0.5, 0.13], ["C", 0.0, 0.8333, 0.13], ["C", 0.0, 0.3333, 0.13], ["Si", 0.1667, 0.6667, 0.1733], ["Si", 0.3333, 0.0, 0.1733], ["Si", 0.1667, 0.1667, 0.1733], ["Si", 0.3333, 0.5, 0.1733], ["Si", 0.5, 0.8333, 0.1733], ["Si", 0.5, 0.3333, 0.1733], ["Si", 0.6667, 0.6667, 0.1733], ["Si", 0.8333, 0.0, 0.1733], ["Si", 0.6667, 0.1667, 0.1733], ["Si", 0.8333, 0.5, 0.1733], ["Si", 0.0, 0.8333, 0.1733], ["Si", 0.0, 0.3333, 0.1733], ["C", 1.0, 0.5, 0.1876], ["C", 0.1667, 0.8333, 0.1876], ["C", 0.0, 0.0, 0.1876], ["C", 0.1667, 0.3333, 0.1876], ["C", 0.3333, 0.6667, 0.1876], ["C", 0.3333, 0.1667, 0.1876], ["C", 0.5, 0.5, 0.1876], ["C", 0.6667, 0.8333, 0.1876], ["C", 0.5, 1.0, 0.1876], ["C", 0.6667, 0.3333, 0.1876], ["C", 0.8333, 0.6667, 0.1876], ["C", 0.8333, 0.1667, 0.1876], ["Si", 1.0, 0.5, 0.2311], ["Si", 0.1667, 0.8333, 0.2311], ["Si", 0.0, 0.0, 0.2311], ["Si", 0.1667, 0.3333, 0.2311], ["Si", 0.3333, 0.6667, 0.2311], ["Si", 0.3333, 0.1667, 0.2311], ["Si", 0.5, 0.5, 0.2311], ["Si", 0.6667, 0.8333, 0.2311], ["Si", 0.5, 1.0, 0.2311], ["Si", 0.6667, 0.3333, 0.2311], ["Si", 0.8333, 0.6667, 0.2311], ["Si", 0.8333, 0.1667, 0.2311], ["C", 0.1667, 0.6667, 0.2456], ["C", 0.3333, 0.0, 0.2456], ["C", 0.1667, 0.1667, 0.2456], ["C", 0.3333, 0.5, 0.2456], ["C", 0.5, 0.8333, 0.2456], ["C", 0.5, 0.3333, 0.2456], ["C", 0.6667, 0.6667, 0.2456], ["C", 0.8333, 0.0, 0.2456], ["C", 0.6667, 0.1667, 0.2456], ["C", 0.8333, 0.5, 0.2456], ["C", 0.0, 0.8333, 0.2456], ["C", 0.0, 0.3333, 0.2456], ["H", 0.1667, 0.6667, 0.2701], ["H", 0.3333, 0.0, 0.2701], ["H", 0.1667, 0.1667, 0.2701], ["H", 0.3333, 0.5, 0.2701], ["H", 0.5, 0.8333, 0.2701], ["H", 0.5, 0.3333, 0.2701], ["H", 0.6667, 0.6667, 0.2701], ["H", 0.8333, 0.0, 0.2701], ["H", 0.6667, 0.1667, 0.2701], ["H", 0.8333, 0.5, 0.2701], ["H", 0.0, 0.8333, 0.2701], ["H", 0.0, 0.3333, 0.2701], ["O", 0.1922, 0.485, 0.7827], ["O", 0.1749, 0.8392, 0.9632], ["O", 0.6755, 0.3412, 0.9619], ["O", 0.9166, 0.9231, 0.908], ["Hf", 0.5007, 0.3008, 0.6982], ["Hf", 0.8149, 0.3847, 0.8136], ["O", 0.8398, 0.6633, 0.9613], ["Hf", 0.6, 0.7997, 0.7571], ["Hf", 0.5087, 0.2105, 0.8677], ["O", 0.1253, 0.3796, 0.8586], ["O", 0.9485, 0.7763, 0.8486], ["Hf", 0.261, 0.9378, 0.7499], ["O", 0.7614, 0.3489, 0.9054], ["O", 0.7658, 0.1859, 0.7217], ["O", 0.0042, 0.3093, 0.9154], ["O", 0.9991, 0.0029, 0.6653], ["O", 0.6591, 0.6591, 0.9028], ["O", 0.9682, 0.0503, 0.8491], ["O", 0.9284, 0.492, 0.7265], ["O", 0.6454, 0.3225, 0.6664], ["Hf", 0.2949, 0.5825, 0.8708], ["N", 0.5124, 0.4995, 0.9574], ["O", 0.92, 0.5668, 0.7851], ["Hf", 0.5953, 0.9609, 0.8764], ["O", 0.4574, 0.7112, 0.7924], ["O", 0.4499, 0.7843, 0.9005], ["O", 0.7604, 0.8904, 0.7203], ["N", 0.3357, 0.6835, 0.9578], ["O", 0.7599, 0.0707, 0.9058], ["O", 0.2074, 0.2734, 0.8049], ["O", 0.5047, 0.6482, 0.7232], ["Hf", 0.6832, 0.176, 0.9371], ["O", 0.876, 0.7231, 0.7245], ["O", 0.1412, 0.4455, 0.7272], ["Hf", 0.1495, 0.497, 0.9371], ["N", 0.9869, 0.5009, 0.6681], ["O", 0.1688, 0.7423, 0.7268], ["O", 0.8119, 0.2162, 0.8459], ["O", 0.1635, 0.1923, 0.9034], ["O", 0.5383, 0.9291, 0.7328], ["Hf", 0.6928, 0.6881, 0.6969], ["Hf", 0.3157, 0.5008, 0.6974], ["Hf", 0.9394, 0.3724, 0.8786], ["O", 0.8307, 0.6692, 0.6659], ["N", 0.6814, 0.8786, 0.8472], ["Hf", 0.0042, 0.6719, 0.6942], ["O", 0.5092, 0.3414, 0.9053], ["O", 0.9548, 0.5169, 0.8466], ["O", 0.6821, 0.3338, 0.7745], ["O", 0.8999, 0.2713, 0.7895], ["O", 0.1472, 0.8179, 0.6657], ["O", 0.6479, 0.3507, 0.8396], ["Hf", 0.0947, 0.5842, 0.7598], ["O", 0.3313, 0.498, 0.9115], ["O", 0.0306, 0.1495, 0.7308], ["Hf", 0.3377, 0.3119, 0.9309], ["O", 0.4268, 0.0327, 0.7826], ["O", 0.0049, 0.5035, 0.9639], ["Hf", 0.6675, 0.9986, 0.6943], ["O", 0.3324, 0.3257, 0.7142], ["Hf", 0.9561, 0.3458, 0.6978], ["Hf", 0.5204, 0.6733, 0.9342], ["O", 0.5062, 0.5089, 0.6685], ["Hf", 0.0834, 0.7216, 0.8687], ["Hf", 0.1494, 0.1472, 0.6931], ["Hf", 0.9515, 0.1114, 0.9297], ["Hf", 0.9577, 0.9288, 0.7491], ["O", 0.1038, 0.9212, 0.775], ["O", 0.5459, 0.4974, 0.7806], ["Hf", 0.1654, 0.2118, 0.8537], ["O", 0.2763, 0.7402, 0.846], ["N", 0.1847, 0.8753, 0.9037], ["Hf", 0.6148, 0.1365, 0.7565], ["O", 0.6599, 0.8249, 0.9622], ["O", 0.3258, 0.1718, 0.853], ["O", 0.9023, 0.6528, 0.9047], ["O", 0.3308, 0.175, 0.6666], ["O", 0.501, 0.0123, 0.9625], ["N", 0.1476, 0.3305, 0.6707], ["O", 0.4032, 0.5141, 0.8446], ["Hf", 0.8174, 0.0579, 0.8193], ["O", 0.7614, 0.7607, 0.7707], ["Hf", 0.3805, 0.4918, 0.8007], ["Hf", 0.7082, 0.5051, 0.9255], ["O", 0.5199, 0.9962, 0.6667], ["Hf", 0.737, 0.5506, 0.7608], ["Hf", 0.4143, 0.8696, 0.8089], ["O", 0.2412, 0.77, 0.7816], ["Hf", 0.8162, 0.817, 0.87], ["O", 0.0064, 0.9961, 0.9623], ["O", 0.1723, 0.3274, 0.9616], ["O", 0.3318, 0.1729, 0.9621], ["O", 0.8315, 0.1642, 0.6666], ["O", 0.5047, 0.0641, 0.9056], ["O", 0.4641, 0.1421, 0.7278], ["Hf", 0.3382, 0.8704, 0.9302], ["O", 0.1401, 0.9839, 0.7191], ["O", 0.3336, 0.6496, 0.6672], ["N", 0.1239, 0.5791, 0.897], ["O", 0.6426, 0.9886, 0.7882], ["Hf", 0.0694, 0.2651, 0.771], ["N", 0.8311, 0.1534, 0.9619], ["O", 0.6425, 0.4885, 0.7191], ["Hf", 0.0147, 0.8294, 0.9325], ["O", 0.5032, 0.0284, 0.8454], ["O", 0.6668, 0.8298, 0.666], ["O", 0.9378, 0.0512, 0.7846]]}, "definitions": "The barrier for holes is the channel's valence edge less the insulator's, and that for electrons is the insulator's conduction edge less the channel's. By our own rule, the glass's valence edge passes over one filled level for every 20 anions, which in oxides usually puts it 0.2 to 0.7 eV under the highest, and with nitrogen can put it further. Its conduction edge passes over up to as many empty levels that are spread over fewer than ten atoms.", "run_times": ["r²SCAN and HSE06 on the channel's crystal (8 atoms): 8 s on 16 vCPUs (Intel Xeon).", "melt, quench and vibrations of the glass with PET-MAD, 6 runs (99 atoms): 1,754 to 2,446 s each on 4 vCPUs (AMD EPYC).", "r²SCAN relaxation of the glass in the DFT code, 6 runs (99 atoms): 129 to 827 s each on 16 vCPUs (AMD EPYC, Intel Xeon).", "levels of the glass in the DFT code, once with HSE06 and twice with dielectric-dependent PBE0, 6 runs (99 atoms): 423 to 873 s each on 16 vCPUs (AMD EPYC, Intel Xeon).", "melt and quench of the insulator on the channel with PET-MAD, 10 runs (275 atoms): 788 to 2,543 s each on 16 vCPUs (AMD EPYC, Intel Xeon).", "r²SCAN relaxation of the stack in the DFT code, 10 runs (371 atoms): 254 to 537 s each on 16 vCPUs (AMD EPYC, Intel Xeon)."]}